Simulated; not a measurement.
{"formula": "LaMn4Ge6", "space_group": "Cm", "property": "Bader charges", "method": {"name": "r²SCAN, with Bader's analysis of the density", "program": "our DFT code", "known_error": "In our tests on over 100 crystals, our DFT code's and VASP's mean charges of an element differed by 0.01 e in the median, and by about 0.3 e at most, in perchlorates, where our DFT code's match a calculation with all the electrons."}, "notes": ["Sites are numbered by element in the order of the structure's list, and are given only where an element's atoms differ by 0.05 e or more.", "A Bader charge is not an oxidation state: in a salt it's usually smaller, and in an alloy it also counts how the atoms share the space.", "Our own script averages the atoms' charges, and gives any maximum of the density on a bond between two like atoms of a non-metal or metalloid to those atoms.", "Electrons between the atoms, as in an electride, count as an atom's unless the density has a maximum there.", "The remaining notes are on the crystal's structure and ground state.", "r²SCAN can give a metal moments that are too large, or that the real one lacks, and can choose the wrong order.", "r²SCAN's large moments on Mn made several metals' volumes over 5% too large in our tests."], "caution": "The crystal's structure or ground state is in some doubt; see the notes after the results.", "structure": {"cell": {"a": 8.898, "b": 9.735, "c": 6.331, "beta": 132.83}, "sites": [["La", "2a", 0, 0, 0], ["Mn", "2a", 0.2483, 0, 0.6962], ["Mn", "2a", 0.5357, 0, 0.2946], ["Mn", "4b", 0.1154, 0.3372, 0.0473], ["Ge", "2a", 0.5015, 0, 0.646], ["Ge", "2a", 0.8894, 0, 0.3911], ["Ge", "4b", 0.2713, 0.226, 0.5194], ["Ge", "4b", 0.2813, 0.2027, 0.9438]], "relaxed_in": "r²SCAN", "starting_structure": "a calculated one from the Alexandria database"}, "values": {"mean_charges_e": {"La": 1.53, "Mn": 0.39, "Ge": -0.52}, "charges_of_unlike_sites_e": {"Mn1": 0.29, "Mn2": 0.54, "Mn3": 0.36, "Ge1": -0.6, "Ge2": -0.54, "Ge3": -0.42, "Ge4": -0.55}, "mean_basin_volumes_Å3": {"La": 22.1, "Mn": 12.9, "Ge": 21.3}}, "ground_state": {"method": "r²SCAN", "program": "our DFT code", "energy_above_hull_meV_per_atom": 189, "magnetic_order": "ferrimagnetic", "kind_of_order_is_decided_in_this_method": false}, "notes_on_the_results": {"notes": ["The remaining notes are on the crystal's structure and ground state.", "The crystal's relaxation began in space group I-42m with 11 atoms in the primitive cell, and didn't keep that symmetry.", "The magnetic order is undecided, since the lowest states are too close to rank with confidence."]}, "run_times": {"this_property": ["Our DFT code, r²SCAN single point with Bader charges (11 atoms, 480 k-points, spin-polarised): 1.7 min on 16 vCPUs (AMD EPYC)."]}}